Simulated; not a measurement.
{"formula": "Sc3Pd2Ag4", "space_group": "C2/c", "property": "electric field gradients and quadrupole couplings", "method": {"name": "r²SCAN", "program": "our DFT code", "known_error": "In our tests on 74 crystals, 83 quadrupole couplings of various elements lay typically 10% from the measured ones, and within 25% four times in five, though small ones can be far off."}, "notes": ["The gradients are for atoms at rest. Vzz is the tensor's principal value of largest size. A coupling is the size of eQVzz/h, for the isotope's tabulated quadrupole moment Q (Stone, IAEA, INDC(NDS)-0833, 2021). A site's number counts its element's sites in the structure's order.", "The gradient at Pd is what is left of large parts that cancel. In our repeats of gradients over 0.3 × 10²¹ V/m² that passed our other checks, our DFT code's and VASP's sizes differed by over a quarter at 3 of 36 sites of Pd and 12 of 55 of Pt."], "caution": "Some of these results are doubtful; see the notes after them.", "values": {"sites": {"Sc1": {"Vzz_1e21_V_per_m2": -2.13, "asymmetry": 0.37, "Vzz_axis": "towards a neighbouring Pd", "isotope": "45Sc", "quadrupole_coupling_size_MHz": 11.3, "highest_NQR_line_MHz": 2.4}, "Sc2": {"Vzz_1e21_V_per_m2": 1.06, "asymmetry": 0.41, "Vzz_axis": "towards a neighbouring Ag", "isotope": "45Sc", "quadrupole_coupling_size_MHz": 5.66, "highest_NQR_line_MHz": 1.19}, "Pd": {"Vzz_1e21_V_per_m2": 11.3, "asymmetry": 0.57, "isotope": "105Pd", "quadrupole_coupling_size_MHz": 180, "highest_NQR_line_MHz": 51.1}, "Ag1": {"Vzz_1e21_V_per_m2": -4.73, "asymmetry": 0.81}, "Ag2": {"Vzz_1e21_V_per_m2": 6.11, "asymmetry": 0.74}}}, "structure": {"cell": {"a": 13.384, "b": 9.719, "c": 5.023, "beta": 99.54}, "sites": [["Sc", "4e", 0, 0.1122, 0.25], ["Sc", "8f", 0.1676, 0.3673, 0.0764], ["Pd", "8f", 0.1112, 0.1294, 0.8184], ["Ag", "8f", 0.055, 0.3727, 0.5261], ["Ag", "8f", 0.2216, 0.1188, 0.3752]], "relaxed_in": "r²SCAN", "starting_structure": "a calculated one from the Alexandria database"}, "ground_state": {"method": "r²SCAN", "program": "our DFT code", "energy_above_hull_meV_per_atom": 68, "magnetic_order": "none"}, "notes_on_the_results": {"notes": ["At Pd, Ag1 and Ag2, a coarser mesh of k-points may change the gradient by up to a quarter, or by 0.04 × 10²¹ V/m² where it is small.", "Where the asymmetry is near 1, Vzz's sign and axis say little."]}, "run_times": {"this_property": ["Our DFT code, r²SCAN single point with electric field gradients, 2 runs (18 atoms): 32 s (288 k-points) and 1.7 min (640 k-points) on 16 vCPUs (Intel Xeon)."]}}